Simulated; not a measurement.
{"material": "amorphous C₆₁H₂₆Si₁₃ at 2.072 g/cm³", "nominal_atomic_percent": {"C": 61.0, "H": 26.0, "Si": 13.0}, "how_its_cells_were_made": "Learned potentials (NEPs) cooled 6 melts of about 123 atoms (starting temperature 3600 to 4000 K) at 8.6 to 140 K/ps, at the stated density. Of several coolings of each, the amorphous one of lowest energy was annealed by the learned potential PET-MAD. The amorphous ones were 6 from NEP89. VASP, in r²SCAN+rVV10 without spin, then relaxed each glass's atoms at 0 K. Springs hindered gas molecules from forming while it was hot. The density is an input. So fast a quench leaves far more dangling bonds than a real film has, and the composition may really crystallise or unmix.", "cells": 6, "density": {"method": "It's an input.", "g_per_cm3": 2.07}, "pressure": {"method": "The static pressure at that density, in r²SCAN+rVV10 by our DFT code.", "known_error": "It was within 1.5 GPa of VASP's in 19 films. It depends on the quench, and isn't a prediction of a deposited film's stress.", "gpa": 2.5}, "thermal_conductivity": {"method": "Calculated by the harmonic theory of Allen and Feldman, in r²SCAN+rVV10 without spin, by our plane-wave PAW DFT code. That relaxed each cell's atoms again at its volume, to 0.003 eV/Å, and found its force constants by perturbation theory, at 500 eV and the k-point (¼, ¼, ¼). They were interpolated to 4×4×4 wavevectors. The long-ranged forces of the Born charges are left out in every cell, and the levels there are smeared by 0.05 eV. A mode's diffusivity sums its couplings to the others by the heat flux, and we gave that sum's delta function a Gaussian's standard deviation of 2.2 meV, which is four spacings of the lower half of the modes. The modes have Bose–Einstein statistics, and the structure is frozen at every temperature. Anharmonicity, the long free paths of sound waves, any electrons' heat and a film's interfaces are left out.", "known_error": "It failed its check, and can read far too low. For 17 films of silicon nitride, silicon and carbon at room temperature, it gave a median 0.7 of the measured value, and 0.4 to 1.0 for eight in ten. It told them apart no better than one constant does. Hydrogenated silicon came out at a third of the measured value, and a bulk diamond-like carbon at under a tenth. Three carbon films read 0.8 to 1.5 at room temperature, and 0.4 to 0.9 at 100 K.", "numerical_tests": "In tests on ten networks' cells, more k-points moved the value at 300 K by 1% or less, and the Born charges' forces by up to 3%. Twice the atoms raised silicon's by 11%. VASP's force constants, with our own sum, agreed within about 1% in one cell.", "cautions": ["Some of these results are doubtful; see the notes after them."], "at_300_k_w_per_m_k": 0.958, "its_standard_error_over_the_cells": 0.01, "by_cell_at_300_k_w_per_m_k": {"1": 0.985, "2": 0.918, "3": 0.949, "4": 0.978, "5": 0.957, "6": 0.963}, "thermal_diffusivity_at_300_k_mm2_per_s": 0.534, "by_temperature_w_per_m_k": {"100 K": 0.367, "150 K": 0.57, "200 K": 0.733, "250 K": 0.86, "300 K": 0.958, "400 K": 1.1, "500 K": 1.18, "600 K": 1.24}, "notes_on_the_results": {"cautions": ["In cells 1, 3, 4, 5 and 6, halving or doubling the Gaussian changes the value at 100 K by 12 to 16%.", "Cell 1: Its response to a field was very uneven, or off by over 10% by the program's estimate, so it was run again without the field."]}}, "minimum_thermal_conductivity": {"method": "Cahill and Pohl's formula, for comparison, with the speeds of sound from Voigt's averages of VASP's r²SCAN+rVV10 elastic constants. For those a learned potential proposed how the ions follow a strain.", "known_error": "For 17 films, the value at 300 K was a median 0.75 of the measured one, and 0.55 to 1.5 for eight in ten. It told them apart no better than one constant does.", "longitudinal_and_transverse_speeds_km_per_s": [9.35, 5.31], "at_300_k_w_per_m_k": 1.7, "at_high_temperature_w_per_m_k": 2.6}, "thermodynamics": {"method": "Our harmonic sums over the same r²SCAN+rVV10 modes of our DFT code, at constant volume.", "known_error": "They weren't checked against measurements. They leave out anharmonicity, expansion, the glass transition and the configurational entropy.", "heat_capacity_j_per_g_k": {"100 K": 0.208, "150 K": 0.379, "200 K": 0.549, "250 K": 0.713, "300 K": 0.866, "400 K": 1.13, "500 K": 1.33, "600 K": 1.49}, "vibrational_entropy_at_300_k_j_per_k_and_mole_of_atoms": 7.18, "zero_point_energy_mev_per_atom": 183.0}, "vibrations": {"method": "Our sums over the same harmonic r²SCAN+rVV10 modes and Allen–Feldman diffusivities of our DFT code, with the cells pooled. A participation ratio is 1 where all atoms share a mode's energy equally.", "known_error": "They weren't checked against measurements. In four cells of various glasses, VASP's wavenumbers agreed within about 5 cm⁻¹ (root mean square). So small a cell describes the lowest band poorly, and overstates a localised mode's participation ratio.", "columns": ["per cent of the modes", "their mean diffusivity in mm²/s", "per cent of the conductivity at 300 K", "their mean participation ratio at Γ"], "by_wavenumber_per_cm": {"0 to 200": [6.7, 1.011, 31.6, 0.28], "200 to 400": [14.1, 0.635, 36.3, 0.33], "400 to 600": [14.0, 0.461, 19.9, 0.34], "600 to 800": [14.2, 0.291, 8.6, 0.32], "800 to 1000": [11.6, 0.167, 2.5, 0.19], "1000 to 1200": [10.6, 0.11, 0.8, 0.15], "1200 to 1400": [11.1, 0.073, 0.3, 0.13], "1400 to 1600": [8.1, 0.047, 0.1, 0.1], "1600 to 1800": [0.9, 0.012, 0.0, 0.04], "2000 to 2200": [0.2, 0.001, 0.0, 0.01], "2200 to 2400": [0.2, 0.0, 0.0, 0.01], "2800 to 3000": [1.7, 0.002, 0.0, 0.01], "3000 to 3200": [5.7, 0.002, 0.0, 0.01], "3200 to 3400": [0.8, 0.0, 0.0, 0.01]}}, "run_times": ["r²SCAN+rVV10 relaxation, perturbation theory with a field and Allen–Feldman sums in our DFT code (123 atoms): 661 s on 16 vCPUs (AMD EPYC).", "r²SCAN+rVV10 relaxation, perturbation theory and Allen–Feldman sums in our DFT code, 6 runs (123 atoms): 488 to 646 s each on 16 vCPUs (AMD EPYC)."]}